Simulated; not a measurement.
{"formula": "Ni4(PO4)3", "space_group": "I-42d", "property": "orbital make-up of the electronic states", "method": {"name": "r²SCAN+U (U = 2.4 eV on Ni), with Löwdin's projections of the states", "program": "our DFT code", "known_error": "In our tests on eleven compounds of Cr to Ni, VASP's U, which acts on other orbitals than our DFT code's, gave the d states 1 to 9 points more of the valence edge, in one made the lowest empty state another band's, and moved the d states' centre up by up to 0.4 eV and the anion's p down by up to 0.6 in the five where those were compared, while another choice of orbitals often changes a share by 10 to 60% of itself."}, "notes": ["Our DFT code projects the states on free atoms' orbitals, made orthogonal by Löwdin's method, and our own script averages over energy, so counts and shares are approximate.", "A shell's centre is the mean energy of the middle 80% of its filled states, over all its element's atoms, and its marks are the means around their 10% and 90% points. Its count includes its share of the bonds, so a formally empty shell has one too.", "What a shell has below the lowest energy that is counted, as in the 2s bands of N, O and F, is left out, so its count can be short.", "Energies are from the Fermi level, and states are counted down to −12 eV. A shell may have gaps between its marks, so its centre is a mean and needn't be a level. Weight in a distant band can pull a mark far out, and the centre too.", "The U lowers the filled states of the shell that it acts on and raises the empty ones, so these figures depend on its size.", "Densities of states are of both spins, and are converged to about 5%, except beside narrow peaks and in dips. Those at the Fermi level are averaged over about 0.1 eV, so beside a steep edge they take in its tail.", "The rest of the states lies in shells that aren't named, such as most elements' outer s, or in no orbital, as between the atoms. Most metals' empty p shells aren't projected on, so their neighbours' counts and shares take in part of that weight.", "The remaining notes are on the crystal's structure and ground state.", "r²SCAN+U can choose the wrong magnetic order, or give one to a crystal that really has none."], "caution": "The crystal's structure or ground state is in some doubt; see the notes after the results.", "structure": {"cell": {"a": 6.55, "c": 18.089}, "sites": [["Ni", "8c", 0, 0, 0.2265], ["Ni", "8d", 0.255, 0.25, 0.125], ["P", "4a", 0, 0, 0], ["P", "8d", 0.6507, 0.25, 0.125], ["O", "16e", 0.0027, 0.2046, 0.6891], ["O", "16e", 0.06, 0.1949, 0.043], ["O", "16e", 0.0608, 0.2242, 0.8543]], "relaxed_in": "r²SCAN+U (U = 2.4 eV on Ni)", "starting_structure": "a calculated one from the Materials Project"}, "values": {"filled_shells": {"Ni 3d": {"electrons_per_atom": 8.1, "centre_eV": -2.92, "lower_mark_eV": -5.7, "upper_mark_eV": -1.2}, "P 3p": {"electrons_per_atom": 1.0, "centre_eV": -5.9, "lower_mark_eV": -7.3, "upper_mark_eV": -2.5}, "O 2p": {"electrons_per_atom": 5.1, "centre_eV": -3.7, "lower_mark_eV": -7.3, "upper_mark_eV": -0.9}}, "states_at_the_fermi_level_per_eV_per_atom": 0.36, "mean_states_per_eV_per_atom_in_ranges_from_the_fermi_level": {"−1.5 to 0 eV": 0.61, "−0.3 to 0 eV": 0.18, "0 to 0.3 eV": 0.18, "0 to 1.5 eV": 0.035}, "shares_at_the_fermi_level_percent": {"O 2p": 71, "Ni 3d": 26, "the rest": 2}, "states_at_the_fermi_level_per_eV_per_atom_of_its_element": {"Ni 3d": 0.44, "P 3p": 0.011, "O 2p": 0.41}}, "ground_state": {"method": "r²SCAN+U", "program": "our DFT code", "energy_above_hull_meV_per_atom": 42, "magnetic_order": "ferromagnetic", "kind_of_order_is_decided_in_this_method": false}, "notes_on_the_results": {"notes": ["Within 1.5 eV of the Fermi level the density of states, per eV and atom and averaged over about 0.1 eV, is highest (0.92) at −0.70 eV. Within 1.5 eV of the Fermi level it is lowest (0.000) at the upper end of that range.", "The remaining notes are on the crystal's structure and ground state.", "The magnetic order is undecided, since the lowest states are too close to rank with confidence.", "The electrons with a U may settle in several states, and this is the lowest that a search found in this cell.", "The ground state's Fermi level lies about 0.2 eV below a gap of about 3.4 eV, with 2 holes between them for every 38 atoms.", "The crystal comes out as a metal with its U, which suits insulators: a U favours moments, and an order of charges or orbitals that would open a gap can be missed."]}, "run_times": {"this_property": ["Our DFT code, r²SCAN+U single point with density of states (38 atoms, 6×6×6 k-mesh, 11×11×11 k-mesh for the density of states, spin-polarised): 7.3 min on 16 vCPUs (AMD EPYC)."]}}